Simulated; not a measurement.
{"formula": "SrC", "space_group": "C2/m", "property": "plasma frequency and Fermi velocity", "method": {"name": "r²SCAN+rVV10", "program": "The DFT code and BoltzTraP2 26.3.1", "known_error": "In our tests on 28 metals, its plasma frequencies missed the measured ones by 13% in the median and were mostly too high, most of all in the magnets Fe and FeSn, at 1.7 and 2.6 times the measured."}, "notes": ["BoltzTraP2 interpolated the bands from 536 irreducible k-points. The sums over the Fermi surface are at 300 K, without spin–orbit coupling. The plasma frequency is Drude's, unscreened. All electrons are taken to have one mean free path λ, which isn't calculated. Correlations that make electrons heavier are left out."], "structure": {"cell": {"a": 7.667, "b": 3.987, "c": 7.23, "beta": 91.24}, "sites": [["Sr", "4i", 0.1353, 0, 0.2297], ["C", "4i", 0.432, 0, 0.0493]], "relaxed_in": "r²SCAN+rVV10", "starting_structure": "a calculated one from the Alexandria database"}, "values": {"plasma_frequency_eV": 3.04, "rms_fermi_velocity_1e5_m_per_s": 4.18, "resistivity_times_mean_free_path_1e-16_ohm_m2": 23.5, "lowest_plasma_frequency_eV": 1.25, "highest_plasma_frequency_eV": 3.96, "resistivity_times_mean_free_path_along_best_axis_1e-16_ohm_m2": 14.8, "resistivity_times_mean_free_path_along_worst_axis_1e-16_ohm_m2": 108}, "ground_state": {"method": "r²SCAN+rVV10", "program": "dft", "energy_above_hull_meV_per_atom": 71, "magnetic_order": "none"}, "notes_on_the_results": {"notes": ["The plasma frequency is 3.96 eV normal to the bc plane, 3.24 along b and 1.25 along c, with a root mean square of 3.04. On their own k-mesh, these sums have 0.56 states per eV and atom at the Fermi level.", "The resistivity times λ is 14.8 × 10⁻¹⁶ Ω m² normal to the bc plane, 19.7 along b and 108 along c, with a harmonic mean of 23.5."]}, "run_times": {"this_property": ["r²SCAN+rVV10 single point with band energies (4 atoms, 432 k-points, bands at 184 k-points): 13 s on 4 vCPUs (AMD EPYC).", "r²SCAN+rVV10 single point with band energies, 2 runs (4 atoms, 432 k-points): 6 s (bands at 536 k-points) and 8 s (bands at 320 k-points) on 16 vCPUs (AMD EPYC).", "BoltzTraP2, band interpolation and Boltzmann transport, 2 runs (4 atoms, 2 bands): 3 s (184 irreducible k-points) and 3 s (536 irreducible k-points) on 4 vCPUs (Intel Xeon).", "Together these used 5.0 vCPU-minutes."]}}